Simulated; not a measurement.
{"formula": "V6Mo5Fe", "space_group": "Immm", "property": "relaxed structure and formation energy", "method": {"name": "r²SCAN", "program": "dft", "known_error": "On magnetic metals in our tests, it missed measured formation enthalpies by 0.08 eV per atom and volumes by 2% on average. Its competing phases and elements may have used any of our builds. Put on one zero, their energies agreed within 0.13 meV per atom in nine of ten, but about one magnetic run in fifty ended in another state."}, "notes": ["A learned potential took the relaxation's first steps, and DFT finished it. No distortion of lower symmetry was looked for, except any that an order of spins or orbitals brings, so the crystal may be unstable against one.", "The hull is built from a list of measured and predicted phases of these elements, in the same method. Most of those were relaxed by a learned potential and then loosely by DFT, which in a few left the potential's cell as it was.", "In our tests the cohesive energies of 22 transition metals missed by 0.4 eV per atom on average, and a compound carries its elements' errors in proportion.", "The states at the Fermi level are averaged over about 0.1 eV.", "A label such as V1 counts that element's sites, in the structure's order.", "The formation energy is relative to bcc V, bcc Mo and ferromagnetic bcc Fe.", "Our list of phases has no other structure of this formula, so none was compared.", "r²SCAN puts the magnetic metals Cr, Fe and Co too low in energy beside many of their compounds, so one that has been made can seem unstable, most of all where that element is among its competing phases. In our tests, the formation energies of CoSb, Co₂P, Zr₂Co, HfCo₂, FeGe, FeSi and Cr₃Si lay about 0.1 to 0.2 eV per atom above measured ones, but those of Pt's alloys with Cr or Fe (CrPt₃, FePt, FePt₃ and Fe₃Pt) lay about as far below.", "r²SCAN can give a metal moments that are too large, or that the real one lacks, and can choose the wrong order."], "structure": {"cell": {"a": 4.288, "b": 6.067, "c": 12.891}, "sites": [["V", "4g", 0, 0.2512, 0], ["V", "8l", 0, 0.25, 0.3341], ["Mo", "2b", 0, 0.5, 0.5], ["Mo", "4i", 0, 0, 0.1672], ["Mo", "4j", 0.5, 0, 0.337], ["Fe", "2c", 0.5, 0.5, 0]], "relaxed_in": "r²SCAN", "before_relaxation": {"source": "a calculated one from the Alexandria database", "space_group": "Immm", "cell": {"a": 4.292, "b": 6.075, "c": 12.953}, "sites": [["V", "4g", 0, 0.2536, 0], ["V", "8l", 0, 0.2483, 0.3354], ["Mo", "2b", 0, 0.5, 0.5], ["Mo", "4i", 0, 0, 0.167], ["Mo", "4j", 0.5, 0, 0.3364], ["Fe", "2c", 0.5, 0.5, 0]]}}, "values": {"formation_energy_eV_per_atom": -0.103, "energy_above_hull_meV_per_atom": 25, "cohesive_energy_eV_per_atom": 5.17, "band_gap_eV": 0.0, "states_at_fermi_level_per_eV_per_atom": 0.6, "unenhanced_sommerfeld_coefficient_mJ_per_K2_per_mol_of_atoms": 1.42, "density_g_per_cm3": 8.33, "volume_Å3_per_atom": 13.97, "magnetic_order": "ferrimagnetic", "kind_of_order_is_decided_in_this_method": true, "net_moment_μB_per_formula_unit": 0.49, "dimensions_of_bonding": 3, "is_polar": false, "nearest_neighbours_Å": {"V–Mo": 2.59, "V–Fe": 2.62}, "neighbours": {"V1": "6 Mo (2 at 2.59, 2 at 2.63 and 2 at 2.64 Å), 2 Fe at 2.62 Å and 6 V (1 at 3.02, 4 at 3.03 and 1 at 3.05 Å)", "V2": "1 Fe at 2.62 Å, 7 Mo (1 at 2.62, 5 at 2.63 and 1 at 2.68 Å) and 6 V (4 at 3.03 and 2 at 3.05 Å)", "Mo1": "8 V (4 at 2.62 and 4 at 2.63 Å), 2 Fe at 3.03 Å and 4 Mo at 3.04 Å", "Mo2": "8 V (6 at 2.63 and 2 at 2.64 Å) and 6 Mo (2 at 3.03, 2 at 3.04 and 2 at 3.06 Å)", "Mo3": "8 V (2 at 2.59, 4 at 2.63 and 2 at 2.68 Å), 2 Fe at 3.00 Å and 4 Mo (2 at 3.03 and 2 at 3.06 Å)", "Fe": "8 V at 2.62 Å and 6 Mo (4 at 3.00 and 2 at 3.03 Å)"}, "lowest_mixture_of_other_formulas": [{"formula": "VMo", "space_group": "Pm-3m", "share_of_atoms": 0.667, "formation_energy_eV_per_atom": -0.13, "structure_is_from": "OQMD"}, {"formula": "V3Mo2", "space_group": "R-3m", "share_of_atoms": 0.208, "formation_energy_eV_per_atom": -0.121, "structure_is_by_analogy": true}, {"formula": "VFe2", "space_group": "I4/mmm", "share_of_atoms": 0.125, "formation_energy_eV_per_atom": -0.127, "structure_is_by_analogy": true}], "energy_above_that_mixture_meV_per_atom": 25}, "notes_on_the_results": {"notes": ["The relaxed crystal is itself among the listed phases, one from Alexandria."]}, "run_times": {"relaxation_and_ground_state": ["The learned potential PET-OMat, first guess at the structure, which DFT may not use (12 atoms): 7 s on 4 vCPUs (Intel Xeon).", "r²SCAN single point, 3 runs (12 atoms, spin-polarised): from 24 s (72 k-points) to 1.8 min (240 k-points, light settings) on 4 vCPUs (Intel Xeon 6975P-C), summing to 3.8 min.", "r²SCAN relaxation, 2 runs (12 atoms, spin-polarised, 4 steps): 33 s (240 k-points) and 41 s (540 k-points) on 4 vCPUs.", "r²SCAN relaxation (24 atoms, 270 k-points, spin-polarised, 5 steps): 62 s on 16 vCPUs (AMD EPYC).", "r²SCAN single point, 42 runs: from 8 s (12 atoms, 243 k-points, light settings) to 7.0 min (24 atoms, 240 k-points, spin-polarised, light settings) on 4 vCPUs, summing to 47 min.", "r²SCAN single point with band energies (12 atoms, 540 k-points, bands at 220 k-points, spin-polarised): 81 s on 4 vCPUs (AMD EPYC 9R45).", "Together these used 3.8 vCPU-hours."]}}